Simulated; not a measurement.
{"formula": "Sc6HfS8", "space_group": "Fm-3m", "property": "band gap", "method": {"name": "HSE06, without phonons or spin–orbit coupling", "program": "dft", "known_error": "In our tests HSE06 closed several narrow gaps, of up to 0.3 eV, and an optical one of 0.75 eV. A zero can also be false where the real crystal has a lower symmetry."}, "notes": ["The calculation keeps the crystal's symmetry, so it could miss a gap that needs orbitals or charges to order, or atoms to pair."], "structure": {"cell": {"a": 10.366}, "sites": [["Sc", "24d", 0, 0.25, 0.25], ["Hf", "4a", 0, 0, 0], ["S", "8c", 0.25, 0.25, 0.25], ["S", "24e", 0.2504, 0, 0]], "relaxed_in": "r²SCAN", "starting_structure": "a calculated one from the Alexandria database"}, "values": {"band_gap_eV": 0.0}, "ground_state": {"method": "r²SCAN", "program": "dft", "energy_above_hull_meV_per_atom": 35, "band_gap_eV": 0.0, "band_gap_with_spin_orbit_eV": 0.0, "magnetic_order": "none"}, "run_times": {"this_property": ["HSE06 single point with band energies (15 atoms, 4×4×4 k-mesh, bands at 6 k-points): 34 s on 16 vCPUs (AMD EPYC)."]}}